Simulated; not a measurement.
{"material": "Ru(0001) on ZrO₂(100) (polar orthorhombic hafnia structure)", "family": "metal films on oxides and halides", "design": {"metal": "Ru(0001)", "substrate": "o-ZrO2(100)"}, "interface": "Ru(0001) on ZrO₂(100) (polar orthorhombic hafnia structure)", "metal_structure": "hcp", "model": "A clean film on a clean face, at 0 K. It is strained to a common cell with at least six of its atoms to a layer, and never to a smaller one or a multiple of that, even where the two lattices match, so it usually meets the face at many different sites. The work of adhesion is the work to part them, or twice the metal's surface energy if that is less. The contact angle follows from it by the Young–Dupré equation.", "method": "r²SCAN+rVV10 with PAW at 450 eV, in the DFT code. The learned potential PET-MAD searched for the face's reconstruction and the film's placing, and DFT relaxed the lowest that it found, with the ceramic's lower half held and the film's outer layers rigid. There is no dipole correction. Each material's crystal and surface energy, and an insulator's band edges, were calculated once beforehand, and aren't among this design's timed runs.", "check_against_measurements": {"summary": "The work of adhesion was compared with published wetting, mostly read at second hand (Harding 1970, Ogino 1973, Li 1992, Gladkikh 2015, and others). Nearly all is of liquid drops, whose works were divided by 0.78, the median ratio of the liquids' measured tensions to the calculated surface energies. On 46 pairs, changes were 0.73 J/m² off, against 0.84 for predicting none, but changes of substrate alone were no better than predicting none, and Fe, Co and Ni on silica came out about 1 J/m² too low. So the least change is supported only for a change of metal. A single contact angle, fitted to all pairs, does better, at 0.60. Pairs that reacted in the laboratory were left out, though some are allowed here, such as Ti on MgO. The angle was not scored, and the height and the barrier are unchecked. Three pairs that were found later, on Y₂O₃ and BaTiO₃, were missed by 0.4 to 0.6 J/m², and leave those figures nearly as they are. Only 16 of the listed crystals were compared, so the rest are unchecked, as are films of Sb, Bi and compounds.", "properties": {"work of adhesion": {"bar": "missed, with an error in a change of 0.73 J/m² where at most 0.45 was allowed, and 73% of signs right where 80% were needed", "least_change_taken_as_resolved": "0.8 J/m²"}}, "failed": {"a work of adhesion's change between two substrates": "an error in a change of 0.68 J/m², against a bar of 0.45 and 0.60 for predicting no change"}}, "known_limit": "The work to part is the strained film's, while the metal's surface energy is the unstrained one. The contact angle, the cap on the work of adhesion and any interface energy therefore mix the two, and may be biased where the strain changes the film's area by over 5%, as it does in this cell. The size of that bias wasn't calculated.", "work_of_adhesion_J_per_m2": 1.82, "work_to_part_J_per_m2": 1.82, "work_to_part_before_sides_relax_J_per_m2": 2.29, "work_to_part_by_PET_MAD_J_per_m2": 1.28, "given_back_as_sides_relax_J_per_m2": {"film": 0.07, "ceramic": 0.39}, "contact_angle_degrees": 116, "metal_surface_energy_J_per_m2": 3.24, "ceramic_surface_energy_mean_of_both_faces_J_per_m2": 1.82, "first_layer_above_highest_ceramic_atom_angstrom": 1.68, "first_layer_to_nearest_ceramic_atom": {"Ru–O": {"least_angstrom": 1.98, "mean_angstrom": 2.34, "film_atoms": 15, "film_atoms_near_the_least": 10, "near_means_within_angstrom": 0.35}, "Ru–Zr": {"least_angstrom": 2.81, "mean_angstrom": 3.15, "film_atoms": 15, "film_atoms_near_the_least": 8, "near_means_within_angstrom": 0.35}}, "in_the_top_angstrom_of_a_cell_of_the_bare_face": "2 O and 1 Zr", "area_angstrom2": 102.9, "film_principal_strains": [0.0647, 0.0242], "angle_as_laid_between_film_shortest_in_plane_bond_and_face_shortest_repeat_degrees": 14.0, "k_mesh": [3, 3, 1], "electron_barrier_with_HSE06_edges_eV": 1.72, "ceramic_HSE06_gap_on_its_mesh_eV": 5.52, "barrier_range_over_the_middle_atoms_eV": 0.33, "barrier_definition": "The bulk's HSE06 conduction edge, lined up on the electrostatic potential at the slab's middle atoms, less the slab's r²SCAN+rVV10 Fermi level. The range is the span of those atoms' line-ups. That span is between single sites of a thin, relaxed slab, and isn't the mean's error. In 173 test designs the innermost atoms alone moved the mean by at most about 0.25 eV.", "bulk_HSE06_and_r2SCAN_edges_seconds_on_16_CPUs": 137, "crystals": ["ZrO₂ is indexed in Pca21, with a = 5.271 Å, b = 5.061 Å, c = 5.084 Å, as DFT relaxed it. It started from the Materials Project's entry mp-556605, which PET-MAD relaxed first."], "structure_relaxed_by_PET_MAD": {"cell_angstrom": [[10.123, 0.0, 0.0], [0.0, 10.169, 0.0], [0.0, 0.0, 29.062]], "elements": ["O", "O", "O", "O", "O", "O", "O", "O", "Zr", "Zr", "Zr", "Zr", "Zr", "Zr", "Zr", "Zr", "O", "O", "O", "O", "O", "O", "O", "O", "O", "O", "O", "O", "O", "O", "O", "O", "Zr", "Zr", "Zr", "Zr", "Zr", "Zr", "Zr", "Zr", "O", "O", "O", "O", "O", "O", "O", "O", "O", "O", "O", "O", "O", "O", "O", "O", "Zr", "Zr", "Zr", "Zr", "Zr", "Zr", "Zr", "Zr", "O", "O", "O", "O", "O", "O", "O", "O", "O", "O", "O", "O", "O", "O", "O", "O", "Zr", "Zr", "Zr", "Zr", "Zr", "Zr", "Zr", "Zr", "O", "O", "O", "O", "O", "O", "O", "O", "Ru", "Ru", "Ru", "Ru", "Ru", "Ru", "Ru", "Ru", "Ru", "Ru", "Ru", "Ru", "Ru", "Ru", "Ru", "Ru", "Ru", "Ru", "Ru", "Ru", "Ru", "Ru", "Ru", "Ru", "Ru", "Ru", "Ru", "Ru", "Ru", "Ru", "Ru", "Ru", "Ru", "Ru", "Ru", "Ru", "Ru", "Ru", "Ru", "Ru", "Ru", "Ru", "Ru", "Ru", "Ru", "Ru", "Ru", "Ru", "Ru", "Ru", "Ru", "Ru", "Ru", "Ru", "Ru", "Ru", "Ru", "Ru", "Ru", "Ru"], "positions_angstrom": [[5.091, 1.287, 5.5], [5.091, 6.371, 5.5], [0.03, 1.287, 5.5], [0.03, 6.371, 5.5], [2.5, 4.002, 5.714], [2.5, 9.087, 5.714], [7.562, 4.002, 5.714], [7.562, 9.087, 5.714], [1.214, 2.564, 6.45], [1.214, 7.648, 6.45], [6.276, 2.564, 6.45], [6.276, 7.648, 6.45], [3.838, 5.182, 6.616], [3.838, 0.098, 6.616], [8.9, 5.182, 6.616], [8.9, 0.098, 6.616], [2.753, 1.661, 7.29], [2.753, 6.746, 7.29], [7.814, 1.661, 7.29], [7.814, 6.746, 7.29], [0.113, 3.856, 7.591], [0.113, 8.94, 7.591], [5.174, 3.856, 7.591], [5.174, 8.94, 7.591], [0.116, 1.322, 8.09], [0.116, 6.406, 8.09], [5.177, 1.322, 8.09], [5.177, 6.406, 8.09], [2.794, 4.3, 8.458], [2.794, 9.384, 8.458], [7.855, 4.3, 8.458], [7.855, 9.384, 8.458], [3.843, 2.582, 9.055], [3.843, 7.666, 9.055], [8.905, 2.582, 9.055], [8.905, 7.666, 9.055], [1.164, 5.119, 9.337], [1.164, 0.035, 9.337], [6.225, 5.119, 9.337], [6.225, 0.035, 9.337], [2.177, 1.831, 9.902], [2.177, 6.916, 9.902], [7.238, 1.831, 9.902], [7.238, 6.916, 9.902], [4.868, 3.814, 10.425], [4.868, 8.898, 10.425], [9.93, 3.814, 10.425], [9.93, 8.898, 10.425], [4.868, 1.271, 10.615], [4.868, 6.356, 10.615], [9.93, 1.271, 10.615], [9.93, 6.356, 10.615], [2.192, 4.336, 11.108], [2.206, 9.393, 11.119], [7.233, 4.364, 11.16], [7.248, 9.444, 11.175], [1.178, 2.584, 11.689], [1.165, 7.638, 11.658], [6.215, 2.553, 11.668], [6.246, 7.625, 11.67], [3.873, 5.085, 11.957], [3.882, -0.026, 11.962], [8.918, 5.109, 11.97], [8.921, 0.053, 11.976], [2.716, 1.624, 12.627], [2.795, 6.798, 12.616], [7.854, 1.785, 12.617], [7.906, 6.908, 12.608], [0.044, 3.785, 12.986], [0.112, 8.937, 12.947], [5.153, 3.794, 12.96], [5.249, 8.892, 13.017], [0.086, 1.272, 13.524], [0.139, 6.339, 13.354], [5.129, 1.243, 13.359], [5.234, 6.356, 13.376], [2.641, 4.051, 13.629], [2.835, 9.299, 13.736], [7.887, 4.353, 13.837], [7.974, 9.474, 13.92], [3.786, 2.533, 14.308], [3.88, 7.661, 14.329], [8.834, 2.611, 14.411], [8.935, 7.703, 14.365], [1.224, 5.095, 14.557], [1.217, -0.087, 14.592], [6.27, 5.124, 14.678], [6.28, 0.063, 14.636], [2.547, 1.371, 15.503], [2.774, 6.231, 15.218], [7.056, 1.889, 15.162], [7.351, 6.854, 15.299], [4.8, 3.939, 15.358], [4.929, 8.96, 15.607], [0.055, 3.762, 15.596], [0.597, 8.257, 15.26], [16.234, 9.348, 17.322], [8.863, 10.109, 17.258], [6.87, 12.07, 17.225], [11.582, 10.809, 17.281], [9.561, 12.785, 17.288], [7.487, 14.806, 17.379], [14.186, 11.422, 17.298], [12.223, 13.447, 17.393], [10.106, 15.462, 17.266], [8.069, 17.455, 17.232], [14.92, 14.125, 17.339], [12.861, 16.209, 17.249], [10.812, 8.064, 17.261], [15.586, 16.791, 17.366], [13.661, 8.702, 17.316], [7.729, 8.895, 19.286], [10.391, 9.594, 19.278], [8.36, 11.61, 19.288], [13.101, 10.24, 19.345], [11.044, 12.282, 19.368], [9.062, 14.311, 19.375], [15.803, 10.97, 19.279], [13.8, 12.951, 19.333], [11.728, 15.061, 19.298], [9.709, 17.052, 19.268], [16.48, 13.607, 19.319], [14.405, 15.692, 19.318], [12.398, 17.725, 19.28], [7.03, 16.37, 19.368], [15.113, 8.208, 19.39], [16.251, 9.362, 21.434], [8.828, 10.04, 21.434], [6.803, 12.074, 21.434], [11.527, 10.718, 21.434], [9.502, 12.752, 21.434], [7.478, 14.785, 21.434], [14.226, 11.396, 21.434], [12.202, 13.43, 21.434], [10.177, 15.463, 21.434], [8.153, 17.497, 21.434], [14.901, 14.108, 21.434], [12.877, 16.141, 21.434], [10.852, 8.006, 21.434], [15.576, 16.819, 21.434], [13.552, 8.684, 21.434], [7.703, 8.91, 23.562], [10.402, 9.588, 23.562], [8.378, 11.622, 23.562], [13.102, 10.266, 23.562], [11.077, 12.3, 23.562], [9.053, 14.334, 23.562], [15.801, 10.944, 23.562], [13.776, 12.978, 23.562], [11.752, 15.011, 23.562], [9.727, 17.045, 23.562], [16.476, 13.656, 23.562], [14.451, 15.689, 23.562], [12.427, 17.723, 23.562], [7.028, 16.367, 23.562], [15.126, 8.232, 23.562]]}, "structure_relaxed_by_DFT": {"cell_angstrom": [[10.123, 0.0, 0.0], [0.0, 10.169, 0.0], [0.0, 0.0, 29.062]], "elements": ["O", "O", "O", "O", "O", "O", "O", "O", "Zr", "Zr", "Zr", "Zr", "Zr", "Zr", "Zr", "Zr", "O", "O", "O", "O", "O", "O", "O", "O", "O", "O", "O", "O", "O", "O", "O", "O", "Zr", "Zr", "Zr", "Zr", "Zr", "Zr", "Zr", "Zr", "O", "O", "O", "O", "O", "O", "O", "O", "O", "O", "O", "O", "O", "O", "O", "O", "Zr", "Zr", "Zr", "Zr", "Zr", "Zr", "Zr", "Zr", "O", "O", "O", "O", "O", "O", "O", "O", "O", "O", "O", "O", "O", "O", "O", "O", "Zr", "Zr", "Zr", "Zr", "Zr", "Zr", "Zr", "Zr", "O", "O", "O", "O", "O", "O", "O", "O", "Ru", "Ru", "Ru", "Ru", "Ru", "Ru", "Ru", "Ru", "Ru", "Ru", "Ru", "Ru", "Ru", "Ru", "Ru", "Ru", "Ru", "Ru", "Ru", "Ru", "Ru", "Ru", "Ru", "Ru", "Ru", "Ru", "Ru", "Ru", "Ru", "Ru", "Ru", "Ru", "Ru", "Ru", "Ru", "Ru", "Ru", "Ru", "Ru", "Ru", "Ru", "Ru", "Ru", "Ru", "Ru", "Ru", "Ru", "Ru", "Ru", "Ru", "Ru", "Ru", "Ru", "Ru", "Ru", "Ru", "Ru", "Ru", "Ru", "Ru"], "positions_angstrom": [[5.091, 1.287, 5.5], [5.091, 6.371, 5.5], [0.03, 1.287, 5.5], [0.03, 6.371, 5.5], [2.5, 4.002, 5.714], [2.5, 9.087, 5.714], [7.562, 4.002, 5.714], [7.562, 9.087, 5.714], [1.214, 2.564, 6.45], [1.214, 7.648, 6.45], [6.276, 2.564, 6.45], [6.276, 7.648, 6.45], [3.838, 5.182, 6.616], [3.838, 0.098, 6.616], [8.9, 5.182, 6.616], [8.9, 0.098, 6.616], [2.753, 1.661, 7.29], [2.753, 6.746, 7.29], [7.814, 1.661, 7.29], [7.814, 6.746, 7.29], [0.113, 3.856, 7.591], [0.113, 8.94, 7.591], [5.174, 3.856, 7.591], [5.174, 8.94, 7.591], [0.116, 1.322, 8.09], [0.116, 6.406, 8.09], [5.177, 1.322, 8.09], [5.177, 6.406, 8.09], [2.794, 4.3, 8.458], [2.794, 9.384, 8.458], [7.855, 4.3, 8.458], [7.855, 9.384, 8.458], [3.843, 2.582, 9.055], [3.843, 7.666, 9.055], [8.905, 2.582, 9.055], [8.905, 7.666, 9.055], [1.164, 5.119, 9.337], [1.164, 0.035, 9.337], [6.225, 5.119, 9.337], [6.225, 0.035, 9.337], [2.177, 1.831, 9.902], [2.177, 6.916, 9.902], [7.238, 1.831, 9.902], [7.238, 6.916, 9.902], [4.868, 3.814, 10.425], [4.868, 8.898, 10.425], [9.93, 3.814, 10.425], [9.93, 8.898, 10.425], [4.868, 1.271, 10.615], [4.868, 6.356, 10.615], [9.93, 1.271, 10.615], [9.93, 6.356, 10.615], [2.197, 4.336, 11.084], [2.204, 9.397, 11.096], [7.23, 4.37, 11.134], [7.246, 9.45, 11.148], [1.179, 2.59, 11.724], [1.161, 7.644, 11.681], [6.204, 2.554, 11.682], [6.231, 7.626, 11.691], [3.864, 5.09, 11.983], [3.873, -0.025, 11.986], [8.901, 5.122, 11.982], [8.91, 0.063, 11.98], [2.703, 1.605, 12.642], [2.785, 6.792, 12.597], [7.849, 1.8, 12.588], [7.895, 6.92, 12.588], [0.059, 3.821, 12.967], [0.122, 8.961, 12.921], [5.171, 3.806, 12.951], [5.264, 8.912, 13.006], [0.082, 1.306, 13.476], [0.128, 6.368, 13.352], [5.128, 1.258, 13.336], [5.224, 6.364, 13.356], [2.647, 4.039, 13.602], [2.848, 9.284, 13.728], [7.911, 4.374, 13.815], [7.986, 9.497, 13.896], [3.833, 2.561, 14.333], [3.89, 7.654, 14.358], [8.823, 2.622, 14.398], [8.934, 7.731, 14.365], [1.217, 5.092, 14.525], [1.232, -0.045, 14.543], [6.298, 5.14, 14.677], [6.286, 0.072, 14.613], [2.532, 1.404, 15.476], [2.712, 6.264, 15.188], [7.029, 1.912, 15.112], [7.325, 6.897, 15.27], [4.77, 4.022, 15.335], [4.948, 8.958, 15.58], [0.081, 3.737, 15.566], [0.569, 8.346, 15.253], [16.272, 9.362, 17.287], [8.859, 10.114, 17.224], [6.864, 12.097, 17.198], [11.578, 10.835, 17.25], [9.557, 12.791, 17.256], [7.471, 14.83, 17.313], [14.165, 11.45, 17.246], [12.214, 13.431, 17.335], [10.121, 15.45, 17.222], [8.096, 17.486, 17.215], [14.928, 14.151, 17.311], [12.87, 16.234, 17.225], [10.821, 8.079, 17.244], [15.616, 16.835, 17.286], [13.678, 8.737, 17.28], [7.732, 8.92, 19.25], [10.392, 9.62, 19.242], [8.376, 11.612, 19.249], [13.093, 10.261, 19.298], [11.054, 12.295, 19.318], [9.048, 14.332, 19.329], [15.793, 10.972, 19.237], [13.788, 12.976, 19.284], [11.74, 15.044, 19.25], [9.719, 17.049, 19.238], [16.499, 13.646, 19.268], [14.437, 15.724, 19.254], [12.406, 17.749, 19.24], [7.016, 16.375, 19.313], [15.126, 8.219, 19.34], [16.252, 9.376, 21.331], [8.828, 10.054, 21.331], [6.804, 12.088, 21.331], [11.528, 10.732, 21.331], [9.503, 12.765, 21.331], [7.479, 14.799, 21.331], [14.227, 11.41, 21.331], [12.203, 13.443, 21.331], [10.178, 15.477, 21.331], [8.154, 17.511, 21.331], [14.902, 14.121, 21.331], [12.878, 16.155, 21.331], [10.853, 8.02, 21.331], [15.577, 16.833, 21.331], [13.552, 8.698, 21.331], [7.704, 8.924, 23.459], [10.403, 9.602, 23.459], [8.378, 11.636, 23.459], [13.102, 10.28, 23.459], [11.078, 12.314, 23.459], [9.053, 14.347, 23.459], [15.802, 10.958, 23.459], [13.777, 12.992, 23.459], [11.753, 15.025, 23.459], [9.728, 17.059, 23.459], [16.477, 13.669, 23.459], [14.452, 15.703, 23.459], [12.428, 17.737, 23.459], [7.029, 16.381, 23.459], [15.127, 8.246, 23.459]]}, "run_times": ["search of a film's placings with PET-MAD (156 atoms): 175 s on 16 vCPUs (AMD EPYC).", "r²SCAN+rVV10 relaxation of a slab, 5 runs (60 to 156 atoms): 52 to 484 s each on 16 vCPUs (AMD EPYC, Intel Xeon).", "r²SCAN+rVV10 levels of a slab (156 atoms): 121 s on 16 vCPUs (AMD EPYC)."]}